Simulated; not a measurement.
{"material": "amorphous Nb₀.₉Ga₀.₁O₂.₄ on GaN", "family": "amorphous insulators on GaN and silicon carbide", "design": {"channel": "GaN", "host": "Nb", "guest": "Ga", "share": 0.1, "nitrogen": 0}, "what": "one cell of amorphous Nb₀.₉Ga₀.₁O₂.₄", "formula": "Ga3Nb27O72", "method": "Quenched from the melt with the learned potential PET-MAD, which also gave the vibrations, and relaxed with its cell in r²SCAN (our DFT code). The gap with vibrations is from one snapshot, so its difference from the gap at rest is noisy. A gap is at Γ. It passes over one filled level for every 20 anions, and up to as many empty ones that are spread over fewer than ten atoms. Our DFT code is version 0.2.0, and VASP is version 6.6.1, in our patched build r10. PET-MAD gives forces in two ways, as the gradient of its energy and by a quicker direct prediction, which needn't agree with it. This cell was quenched with the gradient, and the glasses in the method's own check against measurements with the direct forces. The optical permittivity is from r²SCAN in VASP.", "check_against_measurements": {"summary": "Barriers for holes were compared with 18 photoemission values from three groups, mostly of simple oxides on GaN. A change of insulator within one group's values was 0.63 eV off, against 1.03 eV for predicting no change, but among the metal oxides alone it was hardly better than predicting no change. Barriers for electrons failed the same check (1.6 eV off, no better than no change), and oxynitrides, the interface's own dipole and the other properties are unchecked.", "properties": {"barrier for holes": {"bar": "missed, with an error in a change of 0.63 eV, where 0.5 was allowed and predicting no change gives 1.03", "least_change_taken_as_resolved": "0.65 eV"}}, "failed": {"barrier for electrons": "an error in a change of 1.63 eV, against a bar of 0.50 and 1.60 for predicting no change"}}, "known_limit": "Against 12 measured cases on GaN and SiC, ten of this method's conduction edges were within about 0.8 eV, as often high as low. MgO's was about 3 eV too low, and that of an oxide of Al and Ti 1.5 eV too high. So a change in the barrier for electrons between insulators was no better than predicting none.", "caveats": ["By our own rule, a cell is partly crystallised if its cations' strongest Bragg peak is over half a perfect crystal's. Glassy ones have 0.15 to 0.4 of it, and some lie between.", "The hybrid's gaps of these glasses can miss those of real films by about 2 eV either way. Silica's is 9.9 eV against a measured 8.9 (Afanas'ev and Stesmans, 2000), and MgO's barriers on GaN are 2.3 eV for holes and 0.1 for electrons, against a measured 1.2 and 2.8 (Supardan and colleagues, 2019)."], "quench_ps": 13.8, "partly_crystallised": false, "density_g_cm3": 4.011, "optical_permittivity_zz": 4.251, "gap_ev": {"r2scan": 3.598, "hse06": 4.625, "dielectric_dependent_pbe0": 5.255, "dielectric_dependent_pbe0_with_vibrations": 4.961}, "cations": {"Ga": {"anions_around": 4.667, "median_bond_angstrom": 1.878}, "Nb": {"anions_around": 5.222, "median_bond_angstrom": 1.928}}, "largest_force_left_ev_angstrom": 0.038, "structure_from_learned_potential": {"lattice_angstrom": [[11.827, 0.0, 0.0], [0.0, 11.827, 0.0], [0.0, 0.0, 11.827]], "sites_fractional": [["Ga", 0.8633, 0.3128, 0.0833], ["Nb", 0.8214, 0.7835, 0.0705], ["O", 0.2206, 0.2927, 0.2179], ["O", 0.0339, 0.0046, 0.0113], ["Nb", 0.2928, 0.0069, 0.0035], ["O", 0.1419, 0.234, 0.4189], ["O", 0.5448, 0.5139, 0.2104], ["Nb", 0.5607, 0.3448, 0.1892], ["O", 0.6689, 0.7746, 0.0807], ["O", 0.9393, 0.969, 0.5026], ["Ga", 0.7919, 0.036, 0.2063], ["O", 0.969, 0.7896, 0.7555], ["O", 0.9406, 0.6018, 0.3863], ["O", 0.8351, 0.4402, 0.9815], ["Nb", 0.5376, 0.7003, 0.9967], ["Nb", 0.7227, 0.4758, 0.8849], ["O", 0.3045, 0.834, 0.4559], ["O", 0.6522, 0.5899, 0.973], ["O", 0.433, 0.2558, 0.871], ["O", 0.3554, 0.9944, 0.6052], ["Nb", 0.3985, 0.7144, 0.5328], ["O", 0.0231, 0.783, 0.0653], ["O", 0.8818, 0.2277, 0.9366], ["O", 0.9238, 0.0695, 0.8137], ["O", 0.7782, 0.9496, 0.9676], ["O", 0.9465, 0.5943, 0.6517], ["O", 0.0748, 0.0738, 0.2221], ["O", 0.7638, 0.58, 0.773], ["Nb", 0.4992, 0.0316, 0.2173], ["O", 0.3961, 0.3714, 0.5336], ["Nb", 0.1887, 0.1511, 0.2909], ["Nb", 0.9323, 0.5451, 0.2405], ["O", 0.5421, 0.8257, 0.9031], ["Nb", 0.5745, 0.2374, 0.8066], ["Nb", 0.0309, 0.5958, 0.5297], ["O", 0.5159, 0.1857, 0.2143], ["O", 0.1845, 0.5565, 0.5707], ["O", 0.0157, 0.4301, 0.482], ["O", 0.4279, 0.1476, 0.4573], ["Nb", 0.5137, 0.2671, 0.4883], ["Nb", 0.2611, 0.9082, 0.7247], ["O", 0.0628, 0.7518, 0.5114], ["O", 0.4452, 0.7223, 0.129], ["O", 0.8115, 0.0785, 0.3467], ["Nb", 0.4158, 0.5997, 0.231], ["O", 0.2493, 0.4074, 0.9856], ["O", 0.694, 0.3213, 0.121], ["O", 0.7347, 0.3167, 0.8016], ["O", 0.0877, 0.6135, 0.8939], ["O", 0.9807, 0.294, 0.6956], ["Nb", 0.8285, 0.7254, 0.7291], ["O", 0.4835, 0.951, 0.3577], ["Nb", 0.0648, 0.9103, 0.1616], ["Nb", 0.6913, 0.8249, 0.4885], ["O", 0.2135, 0.905, 0.1063], ["O", 0.725, 0.8387, 0.7617], ["Nb", 0.1619, 0.4012, 0.1179], ["O", 0.9274, 0.2009, 0.5007], ["O", 0.67, 0.2116, 0.4754], ["Nb", 0.8976, 0.063, 0.9715], ["O", 0.3342, 0.7793, 0.675], ["O", 0.6141, 0.0855, 0.8429], ["O", 0.1761, 0.8382, 0.8526], ["O", 0.2968, 0.5173, 0.1885], ["O", 0.3187, 0.0059, 0.843], ["O", 0.4557, 0.3617, 0.0729], ["O", 0.8722, 0.406, 0.2232], ["Nb", 0.3475, 0.9882, 0.4483], ["O", 0.0778, 0.5297, 0.1831], ["Nb", 0.0511, 0.2943, 0.5382], ["O", 0.07, 0.8658, 0.3107], ["O", 0.137, 0.9359, 0.6347], ["O", 0.4364, 0.5769, 0.9495], ["O", 0.1859, 0.0253, 0.4298], ["O", 0.8515, 0.1452, 0.1137], ["O", 0.2485, 0.1393, 0.0427], ["O", 0.5703, 0.4066, 0.8735], ["O", 0.3237, 0.0684, 0.279], ["O", 0.405, 0.5787, 0.6025], ["O", 0.7032, 0.9754, 0.5284], ["Nb", 0.8683, 0.2176, 0.7681], ["Nb", 0.0721, 0.9082, 0.4804], ["Ga", 0.6553, 0.9346, 0.8648], ["O", 0.0315, 0.3312, 0.081], ["O", 0.3987, 0.6451, 0.381], ["O", 0.5432, 0.7707, 0.5362], ["O", 0.544, 0.2515, 0.6576], ["O", 0.8493, 0.6519, 0.1575], ["O", 0.6453, 0.9971, 0.1837], ["O", 0.1869, 0.3297, 0.6245], ["Nb", 0.7902, 0.1129, 0.4957], ["Nb", 0.2947, 0.4478, 0.6274], ["O", 0.8633, 0.7328, 0.9269], ["O", 0.3373, 0.4447, 0.7772], ["Nb", 0.0465, 0.7515, 0.8992], ["O", 0.7808, 0.1444, 0.6636], ["Nb", 0.4016, 0.4173, 0.9265], ["O", 0.5428, 0.3499, 0.3558], ["O", 0.4351, 0.9882, 0.0757], ["O", 0.798, 0.7372, 0.5713], ["O", 0.8817, 0.9133, 0.1609], ["O", 0.7169, 0.8048, 0.3464]]}, "structure_after_r2scan": {"lattice_angstrom": [[11.478, -0.107, 0.093], [-0.107, 11.666, -0.262], [0.093, -0.262, 11.972]], "sites_fractional": [["Ga", 0.855, 0.3118, 0.0789], ["Nb", 0.8104, 0.776, 0.0834], ["O", 0.2116, 0.2844, 0.197], ["O", 0.017, 0.9661, 0.0093], ["Nb", 0.2852, 0.9855, 0.9812], ["O", 0.1124, 0.2519, 0.4026], ["O", 0.5359, 0.506, 0.2335], ["Nb", 0.5529, 0.3402, 0.177], ["O", 0.6538, 0.7864, 0.0872], ["O", 0.9049, 0.9259, 0.5092], ["Ga", 0.7954, 0.0475, 0.2203], ["O", 0.9775, 0.8059, 0.7729], ["O", 0.9475, 0.5831, 0.3919], ["O", 0.8386, 0.4444, 0.9837], ["Nb", 0.528, 0.6993, 0.9906], ["Nb", 0.7271, 0.4763, 0.886], ["O", 0.3052, 0.8466, 0.4676], ["O", 0.6499, 0.5917, 0.9797], ["O", 0.4262, 0.2574, 0.8637], ["O", 0.3495, 0.0251, 0.6002], ["Nb", 0.4122, 0.7309, 0.5298], ["O", 0.0103, 0.7657, 0.0858], ["O", 0.8617, 0.2198, 0.9383], ["O", 0.9387, 0.0656, 0.8216], ["O", 0.7619, 0.9588, 0.9677], ["O", 0.9702, 0.6034, 0.6724], ["O", 0.0615, 0.0675, 0.2173], ["O", 0.77, 0.5813, 0.7793], ["Nb", 0.4799, 0.0376, 0.2071], ["O", 0.4301, 0.3765, 0.5158], ["Nb", 0.17, 0.1614, 0.2869], ["Nb", 0.92, 0.5428, 0.2429], ["O", 0.5346, 0.8241, 0.8996], ["Nb", 0.577, 0.2365, 0.7975], ["Nb", 0.0322, 0.5847, 0.5374], ["O", 0.4746, 0.1968, 0.1757], ["O", 0.1868, 0.5354, 0.5529], ["O", 0.9814, 0.4149, 0.5233], ["O", 0.4697, 0.1304, 0.4432], ["Nb", 0.5473, 0.2619, 0.4791], ["Nb", 0.2752, 0.9364, 0.7135], ["O", 0.074, 0.7456, 0.5132], ["O", 0.4339, 0.7065, 0.1254], ["O", 0.8399, 0.0941, 0.3564], ["Nb", 0.4074, 0.5969, 0.2356], ["O", 0.2377, 0.4147, 0.973], ["O", 0.6844, 0.3139, 0.0981], ["O", 0.7411, 0.3176, 0.7992], ["O", 0.1112, 0.6524, 0.9004], ["O", 0.9987, 0.2968, 0.7186], ["Nb", 0.8388, 0.7275, 0.7396], ["O", 0.4503, 0.9366, 0.3261], ["Nb", 0.0605, 0.8988, 0.1735], ["Nb", 0.7294, 0.8295, 0.4975], ["O", 0.2074, 0.895, 0.1075], ["O", 0.7275, 0.8424, 0.7566], ["Nb", 0.1561, 0.4026, 0.1083], ["O", 0.9674, 0.1487, 0.5459], ["O", 0.7106, 0.2346, 0.4956], ["Nb", 0.8924, 0.0555, 0.9751], ["O", 0.3487, 0.8025, 0.6745], ["O", 0.6075, 0.0858, 0.8381], ["O", 0.1875, 0.8816, 0.8685], ["O", 0.282, 0.5084, 0.2018], ["O", 0.3525, 0.0148, 0.8332], ["O", 0.4516, 0.3916, 0.0617], ["O", 0.8605, 0.3997, 0.2227], ["Nb", 0.3398, 0.0007, 0.4388], ["O", 0.0629, 0.5306, 0.1707], ["Nb", 0.056, 0.2872, 0.5588], ["O", 0.0658, 0.8604, 0.3218], ["O", 0.1296, 0.9437, 0.636], ["O", 0.4304, 0.5834, 0.9245], ["O", 0.1736, 0.0291, 0.4327], ["O", 0.8576, 0.1449, 0.1176], ["O", 0.2273, 0.1159, 0.0165], ["O", 0.57, 0.4087, 0.8633], ["O", 0.3168, 0.0907, 0.2897], ["O", 0.4071, 0.5928, 0.5956], ["O", 0.6894, 0.9886, 0.514], ["Nb", 0.8782, 0.209, 0.7753], ["Nb", 0.0627, 0.9009, 0.4914], ["Ga", 0.6456, 0.935, 0.8596], ["O", 0.0243, 0.3266, 0.0706], ["O", 0.3944, 0.6595, 0.381], ["O", 0.565, 0.7786, 0.5294], ["O", 0.5434, 0.2435, 0.6522], ["O", 0.8249, 0.6453, 0.1697], ["O", 0.6385, 0.0307, 0.2062], ["O", 0.2119, 0.3121, 0.6019], ["Nb", 0.8058, 0.1052, 0.5076], ["Nb", 0.3164, 0.4458, 0.6098], ["O", 0.8605, 0.7422, 0.9349], ["O", 0.3431, 0.4407, 0.7572], ["Nb", 0.0508, 0.7841, 0.9175], ["O", 0.7802, 0.133, 0.6762], ["Nb", 0.397, 0.4156, 0.9161], ["O", 0.577, 0.3195, 0.3373], ["O", 0.4277, 0.9753, 0.0706], ["O", 0.8129, 0.7217, 0.5821], ["O", 0.8673, 0.9107, 0.1725], ["O", 0.7449, 0.7934, 0.3583]]}, "run_times": ["r²SCAN and HSE06 on the channel's crystal in our DFT code (4 atoms): 11 s on 16 vCPUs (Intel Xeon).", "melt and quench of the insulator on the channel with PET-MAD, 10 runs (279 atoms): 585 to 1,452 s each on 16 vCPUs (AMD EPYC, Intel Xeon).", "r²SCAN relaxation of the stack in our DFT code, 10 runs (369 atoms): 603 to 1,442 s each on 16 vCPUs (Intel Xeon).", "melt, quench and vibrations of the glass with PET-MAD, on its energy's gradient, 6 runs (102 atoms): 3,285 to 3,329 s each on 4 vCPUs (AMD EPYC).", "r²SCAN relaxation of the glass in our DFT code, 6 runs (102 atoms): 168 to 467 s each on 16 vCPUs (AMD EPYC, Intel Xeon).", "levels of the glass in our DFT code, once with HSE06 and twice with dielectric-dependent PBE0, 6 runs (102 atoms): 267 to 766 s each on 16 vCPUs (AMD EPYC, Intel Xeon)."]}